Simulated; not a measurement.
{"formula": "LaPd3Ga9", "space_group": "C2/m", "property": "relaxed structure and formation energy", "method": {"name": "r²SCAN", "program": "dft", "known_error": "On alloys and other crystals with few anions or none in our tests, it missed measured formation enthalpies by 0.05 eV per atom and volumes by 1.5% on average. Its competing phases and elements may have used any of our builds. Put on one zero, their energies agreed within 0.13 meV per atom in nine of ten, but about one magnetic run in fifty ended in another state."}, "notes": ["A learned potential took the relaxation's first steps, and DFT finished it. No distortion of lower symmetry was looked for, except any that an order of spins or orbitals brings, so the crystal may be unstable against one.", "The hull is built from a list of measured and predicted phases of these elements, in the same method. Most of those were relaxed by a learned potential and then loosely by DFT, which in a few left the potential's cell as it was.", "In our tests the cohesive energies of 22 transition metals missed by 0.4 eV per atom on average, and a compound carries its elements' errors in proportion.", "The states at the Fermi level are averaged over about 0.1 eV.", "A label such as Pd1 counts that element's sites, in the structure's order.", "The formation energy is relative to double hcp La, fcc Pd (ferromagnetic in r²SCAN, unlike the real metal; the moments lower that metal by about 10 meV per Pd atom) and α-Ga.", "Our list of phases has no other structure of this formula, so none was compared."], "values": {"formation_energy_eV_per_atom": -0.452, "energy_above_hull_meV_per_atom": 112, "cohesive_energy_eV_per_atom": 3.67, "band_gap_eV": 0.0, "states_at_fermi_level_per_eV_per_atom": 0.33, "unenhanced_sommerfeld_coefficient_mJ_per_K2_per_mol_of_atoms": 0.79, "density_g_per_cm3": 8.12, "volume_Å3_per_atom": 17.08, "magnetic_order": "none", "dimensions_of_bonding": 3, "is_polar": false, "nearest_neighbours_Å": {"Pd–Ga": 2.62, "Ga–Ga": 2.63, "La–Ga": 3.18}, "neighbours": {"La": "14 Ga at 3.18 to 3.42 Å and 6 Pd (4 at 3.45 and 2 at 3.51 Å)", "Pd1": "10 Ga (4 at 2.62, 2 at 2.76 and 4 at 2.83 Å) and 2 La at 3.51 Å [icosahedron]", "Pd2": "8 Ga at 2.62 to 2.81 Å, 2 Pd at 2.76 Å and 2 La at 3.45 Å [icosahedron]", "Ga1": "8 Ga (4 at 2.72 and 4 at 2.84 Å), 2 Pd at 2.76 Å and 2 La at 3.42 Å [icosahedron]", "Ga2": "3 Pd (2 at 2.62 and 1 at 2.64 Å), 7 Ga at 2.71 to 3.12 Å and 2 La at 3.36 and 3.38 Å", "Ga3": "10 Ga at 2.63 to 3.37 Å, 3 Pd (1 at 2.70, 1 at 2.81 and 1 at 2.83 Å) and 1 La at 3.18 Å"}, "lowest_mixture_of_other_formulas": [{"formula": "LaPdGa6", "space_group": "P4/mmm", "share_of_atoms": 0.615, "formation_energy_eV_per_atom": -0.581, "structure_is_from": "the Materials Project"}, {"formula": "Pd2Ga3", "space_group": "P-3m1", "share_of_atoms": 0.385, "formation_energy_eV_per_atom": -0.538, "structure_is_by_analogy": true}], "energy_above_that_mixture_meV_per_atom": 112}, "structure": {"cell": {"a": 5.516, "b": 12.67, "c": 6.842, "beta": 111.74}, "sites": [["La", "2a", 0, 0, 0], ["Pd", "2d", 0, 0.5, 0.5], ["Pd", "4e", 0.25, 0.25, 0], ["Ga", "2c", 0, 0, 0.5], ["Ga", "8j", 0.1004, 0.391, 0.213], ["Ga", "8j", 0.1803, 0.18, 0.3475]], "relaxed_in": "r²SCAN", "before_relaxation": {"source": "a calculated one from the Alexandria database", "space_group": "C2/m", "cell": {"a": 5.552, "b": 12.847, "c": 6.911, "beta": 111.46}, "sites": [["La", "2a", 0, 0, 0], ["Pd", "2d", 0, 0.5, 0.5], ["Pd", "4e", 0.25, 0.25, 0], ["Ga", "2c", 0, 0, 0.5], ["Ga", "8j", 0.0987, 0.3915, 0.2117], ["Ga", "8j", 0.1773, 0.18, 0.3462]]}}, "notes_on_the_results": {"notes": ["No lower state came from starting with parallel spins."]}, "run_times": {"relaxation_and_ground_state": ["The learned potential PET-MAD, first guess at the structure, which DFT may not use (13 atoms): 10 s on 4 vCPUs (AMD EPYC).", "r²SCAN single point, 2 runs (13 atoms): 20 s (160 k-points, light settings) and 21 s (48 k-points, spin-polarised) on 4 vCPUs (Intel Xeon).", "r²SCAN single point, 3 runs (13 atoms): from 15 s (160 k-points, spin-polarised, light settings) to 23 s (384 k-points) on 16 vCPUs (Intel Xeon), summing to 55 s.", "r²SCAN relaxation, 2 runs (13 atoms): 20 s (192 k-points, 5 steps) and 46 s (384 k-points, 4 steps) on 16 vCPUs (Intel Xeon).", "r²SCAN single point with band energies (13 atoms, 240 k-points, bands at 295 k-points): 23 s on 16 vCPUs (Intel Xeon).", "Together these used 42 vCPU-minutes."]}}